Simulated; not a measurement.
{"material": "amorphous SiO₂/largely crystalline HfO₂ with an oxide layer of 50% Al and 50% Dy, at 3.6×10¹⁴ cations/cm²", "family": "thinner and thicker dipole layers between amorphous silica and largely crystalline hafnia", "design": {"dopant": "Al", "codopant": "Dy", "share": 50, "cations": 4}, "added_cations_1e14_per_cm2": {"Al": 1.81, "Dy": 1.81}, "method": "Learned potentials made this structure. NEP89 quenched the two films, and PET-MAD relaxed them, and then, with every mass set to 25 u, melted the middle of the stack at 5000 K, held it at 3200 K for 4.5 ps, cooled it to 1400 K in 9 ps and then to 100 K, and relaxed it. r²SCAN in our DFT code at 500 eV (PAW, Γ point, dipole correction) then relaxed it for up to 12 steps, towards 0.12 eV/Å. Atoms tagged 0 stayed where the potentials put them, and those tagged 2 moved as one body. The undoped stacks' and crystalline oxides' values were calculated beforehand in our DFT code, with the same PAW files. A threshold shift is the vacuum step of a blank, which is the same stack with a layer of HfO₂, less this stack's. The learned potential is poor for open 4f shells, so it melted Y in place of Dy, and only the DFT relaxation tells the two apart. There Dy is trivalent, with its 4f electrons held in the core, so their levels are left out of the gap. The blank's layer has as many cations as this one. What HSE06 adds to the blank is taken from a blank with eight. No cell was tested for whether bonds still join the silica to the hafnia.", "check_against_measurements": "At this dose the method failed its check. With La, Al and Y, mean shifts from the blank were 0.165 V off, where predicting no shift gives 0.166, though the three came out in the measured order. From the stack with no layer, which wasn't the check's zero, they were 0.05 V off. The measured values were interpolated or scaled from other doses, and the other elements and quantities are unchecked at this one. Measured with Al alone, in other stacks: +40 mV for each 10¹⁴/cm² (Suarez-Segovia et al., IEEE Electron Device Letters), and +0.12 V for 0.56 nm of its oxide (Zheng et al., IEEE Transactions on Electron Devices, 2022). Measured with Dy alone, in other stacks: about −0.25 V from a 1 nm cap, of which an unknown share reached the interface (Van Elshocht et al., Journal of Vacuum Science and Technology B 27, 209, 2009).", "limits": "There is no silicon channel, gate metal or fixed charge, and the layer was put at the interface by hand. The potentials have no explicit long-range electrostatics. PET-MAD's energies favour large dipoles more than r²SCAN's do, so it probably exaggerates differences between layers. The slab's free faces can set its gap. The melt's height is fixed by an assumed volume for each oxide, which the added thickness mostly repeats.", "note": "This is one small glass. Its step scatters from glass to glass by 0.6 to 1.2 V, depending on the layer, so only the mean of many is a prediction. A state's shares are as our DFT code divides it among the atoms, and another division would give other shares.", "caution": "Some of these results are doubtful; see the notes after them.", "zero_of_the_shifts": "The blank only adds HfO₂ to HfO₂, which should shift nothing, yet its vacuum step lies 0.21 ± 0.05 V from that of the stack with no layer, for an unknown cause. So the zero of these shifts is unsure by about that much, and those from the blank were mostly more negative than the measured ones. This layer's mean shift is negative from the blank and positive from the stack with no layer, so the calculation doesn't show which way it moves a threshold.", "threshold_shift_of_all_cells_V": {"mean": -0.112, "standard_error": 0.088, "cells": 124, "mean_from_the_stack_with_no_layer": 0.103}, "r2SCAN": {"vacuum_step_hafnia_less_silica_eV": -1.061, "slab_gap_eV": 4.443, "highest_filled_state_shares": {"O": 0.94, "Si": 0.0, "Hf": 0.05, "Dy": 0.0, "Al": 0.0}, "lowest_empty_state_shares": {"O": 0.41, "Si": 0.0, "Hf": 0.58, "Dy": 0.0, "Al": 0.01}, "threshold_shift_V": 0.398, "largest_force_left_eV_per_angstrom": 0.068, "dopants": {"Al": {"effective_coordination_number": 4.08, "oxygen_bond_angstrom": 1.79, "share_of_its_oxygens_on_Si": 0.67, "share_of_its_oxygens_on_Hf": 0.44}, "Dy": {"effective_coordination_number": 5.3, "oxygen_bond_angstrom": 2.228, "share_of_its_oxygens_on_Si": 0.56, "share_of_its_oxygens_on_Hf": 0.44}}, "Si_O_Si_bridges": 42, "oxygens_on_one_Si": 12, "O_O_bonds": 0}, "structure_from_the_learned_potentials": {"cell_angstrom": [10.5, 10.5, 27.0], "elements": "O O O O O O O O O Si O O Si Si O Si Si Si O O O O O O O Si O O O O O Si O O O O O O O O O O Si Si Si O Si O O O Si O O O Si Si O O Si Si Si O Si O Si Si O O Si O Si Si O Hf O O Hf Hf Hf O O Hf Hf O O O O Hf O O O O Hf Hf Hf Hf Hf O O O O Hf Hf O O O Hf O Hf O O O Hf Hf O O Hf O O Hf O Hf O O O Hf Hf O O O O O O Hf O O O O O O O O O O O O O Dy Dy Al O Al O O", "tags": "0110111011010100010100100010011100100001110011011111110100010000010011112111221212211112112211111122211222221222112122222212122111112212221211111111111111", "positions_angstrom": [[2.528, 2.356, 7.583], [3.134, 8.025, 10.624], [9.831, 1.134, 9.957], [9.384, 2.866, 5.31], [3.589, 4.127, 14.492], [1.15, 4.101, 12.017], [1.725, 10.477, 16.099], [5.701, 1.542, 7.968], [5.512, 1.786, 10.741], [2.948, 6.909, 9.446], [9.777, 0.232, 5.58], [2.186, 5.572, 9.994], [1.121, 2.605, 8.357], [1.283, 9.277, 15.001], [4.651, 5.591, 5.04], [5.046, 5.304, 8.195], [5.757, 1.38, 6.356], [9.039, 10.339, 9.449], [10.267, 6.33, 7.396], [7.269, 4.656, 11.724], [6.161, 8.542, 7.698], [0.676, 4.146, 8.2], [4.735, 9.74, 9.471], [8.3, 8.687, 6.028], [2.06, 7.514, 8.181], [2.782, 2.344, 5.964], [3.735, 3.985, 11.444], [6.246, 7.569, 5.255], [6.214, 5.723, 7.163], [7.392, 10.442, 9.167], [9.191, 9.227, 10.658], [2.268, 4.212, 10.891], [2.756, 3.814, 5.277], [6.211, 10.37, 5.881], [7.564, 2.86, 9.617], [10.495, 1.789, 7.516], [9.468, 9.701, 8.034], [2.093, 6.323, 5.871], [4.251, 1.66, 5.742], [2.528, 10.477, 11.092], [1.49, 2.719, 10.001], [6.751, 8.37, 10.511], [6.706, 8.83, 6.201], [8.045, 3.649, 5.897], [3.79, 9.506, 10.781], [2.02, 9.706, 13.611], [3.29, 5.213, 5.859], [7.323, 0.106, 11.843], [4.81, 9.949, 12.014], [4.51, 6.542, 9.092], [5.844, 0.717, 11.962], [5.391, 3.967, 9.052], [9.255, 3.263, 11.653], [8.075, 8.494, 13.018], [1.117, 7.121, 6.91], [8.217, 3.991, 10.586], [1.428, 1.684, 5.316], [7.371, 4.934, 5.068], [9.78, 4.975, 8.162], [2.182, 0.496, 12.614], [6.162, 5.963, 5.558], [6.855, 2.518, 5.92], [9.676, 9.382, 6.464], [8.59, 4.231, 7.337], [10.389, 1.69, 5.884], [6.266, 9.237, 9.177], [3.717, 4.89, 7.389], [0.492, 8.458, 6.218], [7.84, 9.086, 11.544], [9.107, 5.035, 9.659], [6.014, 2.476, 9.299], [8.979, 7.946, 14.274], [3.444, 8.979, 21.96], [3.385, 4.215, 16.522], [10.47, 2.687, 18.089], [5.173, 8.143, 16.32], [1.695, 2.578, 21.529], [1.695, 7.827, 21.527], [8.734, 4.616, 13.433], [6.947, 6.538, 21.896], [3.516, 2.65, 17.829], [3.444, 5.163, 20.429], [5.195, 7.826, 21.528], [10.363, 0.24, 18.217], [8.676, 2.87, 16.391], [5.208, 5.249, 16.427], [6.934, 5.404, 18.291], [10.448, 10.413, 20.428], [7.658, 0.486, 15.774], [1.659, 5.346, 16.381], [10.443, 3.728, 21.953], [5.194, 9.293, 20.14], [1.542, 1.403, 17.742], [5.21, 1.582, 17.848], [5.211, 6.682, 17.852], [8.673, 1.473, 17.82], [7.026, 4.135, 16.599], [7.043, 7.905, 18.077], [10.446, 6.539, 21.896], [3.446, 1.288, 21.902], [1.696, 4.042, 20.138], [6.842, 9.278, 16.622], [3.519, 9.304, 16.713], [8.697, 9.297, 20.136], [1.697, 1.316, 19.948], [8.698, 6.568, 19.941], [8.695, 2.576, 21.522], [10.446, 8.98, 21.953], [10.395, 4.077, 16.603], [6.942, 3.727, 21.949], [5.192, 1.314, 19.942], [6.946, 1.287, 21.892], [8.782, 6.809, 17.816], [1.597, 6.803, 17.789], [5.195, 6.565, 19.944], [5.598, 2.638, 15.992], [5.193, 2.577, 21.523], [8.694, 4.045, 20.134], [8.7, 1.317, 19.94], [10.444, 5.162, 20.427], [1.698, 6.564, 19.944], [6.945, 10.411, 20.427], [0.754, 1.318, 12.532], [3.445, 3.73, 21.955], [2.118, 8.09, 15.769], [6.944, 5.162, 20.427], [3.445, 10.412, 20.433], [10.451, 5.403, 18.318], [5.124, 0.158, 16.151], [6.948, 0.096, 18.256], [3.464, 5.419, 18.279], [3.425, 0.15, 18.244], [1.698, 9.291, 20.136], [8.696, 7.829, 21.524], [10.44, 7.865, 17.639], [3.445, 6.537, 21.899], [10.445, 1.288, 21.899], [5.192, 4.044, 20.133], [3.367, 7.914, 18.096], [6.946, 8.978, 21.952], [6.896, 2.682, 18.154], [10.281, 8.882, 14.594], [8.732, 5.396, 16.392], [8.14, 8.027, 15.678], [3.179, 1.588, 13.221], [1.624, 2.796, 16.156], [9.31, 6.452, 13.786], [1.728, 3.116, 13.887], [5.159, 3.74, 13.06], [6.203, 1.248, 15.106], [10.208, 3.848, 14.497], [0.085, 2.175, 11.165], [5.91, 1.562, 13.379], [7.08, 4.24, 14.409]]}, "structure_after_r2SCAN": {"cell_angstrom": [10.5, 10.5, 27.0], "elements": "O O O O O O O O O Si O O Si Si O Si Si Si O O O O O O O Si O O O O O Si O O O O O O O O O O Si Si Si O Si O O O Si O O O Si Si O O Si Si Si O Si O Si Si O O Si O Si Si O Hf O O Hf Hf Hf O O Hf Hf O O O O Hf O O O O Hf Hf Hf Hf Hf O O O O Hf Hf O O O Hf O Hf O O O Hf Hf O O Hf O O Hf O Hf O O O Hf Hf O O O O O O Hf O O O O O O O O O O O O O Dy Dy Al O Al O O", "tags": "0110111011010100010100100010011100100001110011011111110100010000010011112111221212211112112211111122211222221222112122222212122111112212221211111111111111", "positions_angstrom": [[2.528, 2.356, 7.583], [3.065, 8.006, 10.606], [9.713, 1.135, 9.928], [9.384, 2.866, 5.31], [2.881, 4.03, 14.429], [0.882, 3.952, 11.862], [1.217, 10.341, 15.882], [5.701, 1.542, 7.968], [5.453, 1.748, 10.672], [2.908, 6.866, 9.452], [9.777, 0.232, 5.58], [2.121, 5.547, 10.014], [1.121, 2.605, 8.357], [0.845, 9.178, 14.745], [4.651, 5.591, 5.04], [5.046, 5.304, 8.195], [5.757, 1.38, 6.356], [8.966, 10.317, 9.438], [10.267, 6.33, 7.396], [7.249, 4.894, 11.541], [6.161, 8.542, 7.698], [0.676, 4.146, 8.2], [4.628, 9.751, 9.379], [8.3, 8.687, 6.028], [2.06, 7.514, 8.181], [2.782, 2.344, 5.964], [3.537, 3.845, 11.427], [6.246, 7.569, 5.255], [6.214, 5.723, 7.163], [7.33, 10.431, 9.128], [9.076, 9.176, 10.635], [2.107, 4.132, 10.84], [2.756, 3.814, 5.277], [6.211, 10.37, 5.881], [7.51, 2.918, 9.55], [10.495, 1.789, 7.516], [9.468, 9.701, 8.034], [2.093, 6.323, 5.871], [4.251, 1.66, 5.742], [2.436, 10.48, 10.998], [1.44, 2.646, 9.97], [6.607, 8.346, 10.426], [6.706, 8.83, 6.201], [8.045, 3.649, 5.897], [3.693, 9.495, 10.695], [1.706, 9.612, 13.424], [3.29, 5.213, 5.859], [7.244, 0.069, 11.778], [4.714, 9.904, 11.918], [4.476, 6.522, 9.103], [5.763, 0.659, 11.859], [5.325, 3.966, 9.056], [9.0, 3.195, 11.65], [7.69, 8.341, 12.907], [1.117, 7.121, 6.91], [8.155, 4.048, 10.526], [1.428, 1.684, 5.316], [7.371, 4.934, 5.068], [9.78, 4.975, 8.162], [1.972, 0.438, 12.5], [6.162, 5.963, 5.558], [6.855, 2.518, 5.92], [9.676, 9.382, 6.464], [8.59, 4.231, 7.337], [10.389, 1.69, 5.884], [6.175, 9.262, 9.135], [3.717, 4.89, 7.389], [0.492, 8.458, 6.218], [7.688, 9.026, 11.464], [9.154, 5.026, 9.657], [5.972, 2.491, 9.28], [8.579, 7.844, 14.175], [2.823, 8.74, 21.753], [2.724, 4.027, 16.425], [9.843, 2.446, 17.898], [4.634, 7.908, 16.131], [1.074, 2.339, 21.322], [1.075, 7.588, 21.32], [8.202, 4.596, 13.363], [6.326, 6.299, 21.689], [2.942, 2.429, 17.664], [2.823, 4.924, 20.222], [4.574, 7.587, 21.321], [9.77, 0.002, 18.003], [8.065, 2.677, 16.191], [4.581, 5.013, 16.267], [6.338, 5.178, 18.085], [9.828, 10.175, 20.222], [7.196, 0.267, 15.722], [1.02, 5.175, 16.221], [9.822, 3.49, 21.746], [4.573, 9.055, 19.933], [0.936, 1.168, 17.562], [4.61, 1.35, 17.657], [4.622, 6.459, 17.656], [8.073, 1.24, 17.599], [6.422, 3.938, 16.393], [6.453, 7.669, 17.906], [9.825, 6.3, 21.689], [2.825, 1.05, 21.695], [1.075, 3.804, 19.931], [6.293, 9.036, 16.475], [2.988, 9.083, 16.492], [8.076, 9.058, 19.929], [1.076, 1.077, 19.741], [8.077, 6.329, 19.735], [8.074, 2.337, 21.315], [9.825, 8.742, 21.747], [9.775, 3.872, 16.442], [6.321, 3.488, 21.742], [4.571, 1.076, 19.735], [6.325, 1.048, 21.686], [8.199, 6.591, 17.619], [0.997, 6.612, 17.623], [4.574, 6.326, 19.737], [5.026, 2.423, 15.72], [4.572, 2.338, 21.316], [8.073, 3.807, 19.928], [8.08, 1.079, 19.733], [9.824, 4.923, 20.22], [1.077, 6.326, 19.737], [6.324, 10.172, 20.22], [0.536, 1.23, 12.399], [2.824, 3.491, 21.748], [1.603, 7.941, 15.495], [6.323, 4.924, 20.22], [2.824, 10.173, 20.226], [9.812, 5.189, 18.123], [4.63, -0.072, 15.945], [6.319, -0.144, 18.088], [2.838, 5.223, 18.109], [2.844, -0.082, 18.029], [1.077, 9.052, 19.929], [8.076, 7.59, 21.317], [9.855, 7.658, 17.459], [2.824, 6.299, 21.692], [9.824, 1.049, 21.692], [4.572, 3.805, 19.926], [2.779, 7.699, 17.866], [6.325, 8.74, 21.746], [6.278, 2.446, 17.928], [9.825, 8.879, 14.363], [8.114, 5.203, 16.166], [7.702, 7.896, 15.556], [2.909, 1.533, 13.221], [1.026, 2.618, 16.042], [8.986, 6.355, 13.769], [1.132, 2.951, 13.814], [4.507, 3.368, 13.264], [5.78, 1.018, 14.994], [9.664, 3.689, 14.362], [-0.086, 2.239, 11.104], [5.699, 1.402, 13.299], [6.485, 4.149, 14.225]]}, "notes_on_the_results": {"known_limit": "Where our DFT code holds a lanthanide's 4f shell in the core, it uses pslibrary's PAW files with an added f projector. That projector was set by agreement with VASP, so a repeat in VASP isn't wholly independent. "}, "run_times": ["melt and quench of 2 cells with the learned potential PET-MAD, 64 runs (154 atoms): 1,965 to 4,939 s each on 4 vCPUs (AMD EPYC, Intel Xeon).", "r²SCAN relaxation in our DFT code, 126 runs (154 atoms): 100 to 594 s each on 16 vCPUs (AMD EPYC, Intel Xeon).", "HSE06 single point in our DFT code, 4 runs (154 atoms): 413 to 609 s each on 16 vCPUs (AMD EPYC)."]}